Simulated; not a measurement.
{"formula": "Cu4ZrS4", "space_group": "I-42m", "property": "band gap", "method": {"name": "HSE06, without phonons or spin–orbit coupling, but for the values that name the coupling", "program": "dft", "known_error": "In our tests on nine compounds of Cu with an early transition metal, HSE06 was usually too wide, by 0.3 eV on average, and in two such oxides of Ag it was within 0.25."}, "notes": ["HSE06's band edges were sought on its k-mesh, at points where the ground state's bands lie at or near their edges, and where its own levels pointed to a narrower gap. So a place that symmetry doesn't fix is usually taken from those bands, and is only rough.", "Coordinates of k are in the reciprocal axes of the conventional cell."], "values": {"band_gap_eV": 2.81, "gap_type": "indirect", "valence_top_at": "near k = (0.4, 0.4, 0)", "conduction_bottom_at": "zone-boundary point k = (0, 0, 1)", "least_direct_gap_eV": 2.93, "least_direct_gap_at": "near k = (0, 0, 0.26)", "band_gap_with_spin_orbit_eV": 2.75}, "structure": {"cell": {"a": 5.545, "c": 10.742}, "sites": [["Cu", "4c", 0, 0.5, 0], ["Cu", "4e", 0, 0, 0.2608], ["Zr", "2a", 0, 0, 0], ["S", "8i", 0.2486, 0.2486, 0.3719]], "relaxed_in": "r²SCAN", "starting_structure": "a calculated one, made by putting other elements into a structure from the Materials Project or the Crystallography Open Database and relaxing it with the learned potential PET-OMat"}, "ground_state": {"method": "r²SCAN", "program": "dft", "energy_above_hull_meV_per_atom": 59, "band_gap_eV": 1.92, "magnetic_order": "none"}, "notes_on_the_results": {"notes": ["The gap with spin–orbit coupling is HSE06's, less the 0.06 eV that the coupling takes from the gap in r²SCAN on this structure."]}, "run_times": {"this_property": ["HSE06 single point with band energies (9 atoms, 75 k-points, bands at 9 k-points): 38 s on 16 vCPUs (AMD EPYC).", "r²SCAN+SOC single point with band energies (9 atoms, 75 k-points, with a search for the band edges over many further k-points): 21 s on 16 vCPUs (AMD EPYC).", "Together these used 16 vCPU-minutes.", "Of these, the runs added for a study of the band edges with spin–orbit coupling (methods run: r²SCAN+SOC) used 5.6 vCPU-minutes.", "A calculation may also rest on runs that weren't added for it."]}}